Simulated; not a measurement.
{"formula": "Ba2Pd6PtSi", "space_group": "C2/m", "property": "relaxed structure and formation energy", "method": {"name": "r²SCAN", "program": "dft", "known_error": "On alloys and other crystals with few anions or none in our tests, it missed measured formation enthalpies by 0.05 eV per atom and volumes by 1.5% on average. Its competing phases and elements may have used any of our builds. Put on one zero, their energies agreed within 0.13 meV per atom in nine of ten, but about one magnetic run in fifty ended in another state."}, "notes": ["A learned potential took the relaxation's first steps, and DFT finished it. No distortion of lower symmetry was looked for, except any that an order of spins or orbitals brings, so the crystal may be unstable against one.", "The values with spin–orbit coupling rest on a further run, with no atom moved. All the others leave it out.", "The hull is built from a list of measured and predicted phases of these elements, in the same method. Most of those were relaxed by a learned potential and then loosely by DFT, which in a few left the potential's cell as it was.", "In our tests the cohesive energies of 22 transition metals missed by 0.4 eV per atom on average, and a compound carries its elements' errors in proportion.", "The states at the Fermi level are averaged over about 0.1 eV.", "A label such as Pd1 counts that element's sites, in the structure's order.", "The formation energy is relative to bcc Ba, fcc Pd (ferromagnetic in r²SCAN, unlike the real metal; the moments lower that metal by about 10 meV per Pd atom), fcc Pt and diamond Si.", "Our list of phases has no other structure of this formula, so none was compared."], "structure": {"cell": {"a": 11.801, "b": 5.554, "c": 8.4, "beta": 128.99}, "sites": [["Ba", "4i", 0.2715, 0, 0.8199], ["Pd", "4i", 0.2544, 0, 0.3898], ["Pd", "8j", 0.0178, 0.2488, 0.2896], ["Pt", "2a", 0, 0, 0], ["Si", "2d", 0, 0.5, 0.5]], "relaxed_in": "r²SCAN", "before_relaxation": {"source": "a calculated one from the Alexandria database", "space_group": "C2/m", "cell": {"a": 11.863, "b": 5.655, "c": 8.419, "beta": 128.47}, "sites": [["Ba", "4i", 0.2733, 0, 0.8212], ["Pd", "4i", 0.2545, 0, 0.3878], ["Pd", "8j", 0.0189, 0.2481, 0.2917], ["Pt", "2a", 0, 0, 0], ["Si", "2d", 0, 0.5, 0.5]]}}, "values": {"formation_energy_eV_per_atom": -0.599, "energy_above_hull_meV_per_atom": 73, "cohesive_energy_eV_per_atom": 4.5, "band_gap_eV": 0.0, "states_at_fermi_level_per_eV_per_atom": 0.26, "unenhanced_sommerfeld_coefficient_mJ_per_K2_per_mol_of_atoms": 0.61, "density_g_per_cm3": 8.82, "volume_Å3_per_atom": 21.4, "magnetic_order": "none", "formation_energy_with_spin_orbit_eV_per_atom": -0.589, "band_gap_with_spin_orbit_eV": 0.0, "states_at_fermi_level_with_spin_orbit_per_eV_per_atom": 0.27, "dimensions_of_bonding": 3, "is_polar": false, "nearest_neighbours_Å": {"Pd–Si": 2.36, "Pd–Pt": 2.69, "Ba–Pd": 3.2}, "neighbours": {"Ba": "11 Pd at 3.20 to 3.73 Å and 2 Pt at 3.48 Å", "Pd1": "1 Si at 2.42 Å, 4 Pd (2 at 2.70 and 2 at 2.73 Å), 1 Pt at 2.71 Å and 3 Ba (2 at 3.20 and 1 at 3.49 Å) [2 more Pd at 3.38 Å]", "Pd2": "1 Si at 2.36 Å, 1 Pt at 2.69 Å, 4 Pd at 2.70 to 2.79 Å and 4 Ba at 3.23 to 3.73 Å", "Pt": "6 Pd (4 at 2.69 and 2 at 2.71 Å) and 4 Ba at 3.48 Å", "Si": "6 Pd (4 at 2.36 and 2 at 2.42 Å)"}, "shortest_distances_of_other_pairs_Å": {"Ba–Si": 3.79}, "lowest_mixture_of_other_formulas": [{"formula": "Ba2Pd3Pt", "space_group": "R-3m", "share_of_atoms": 0.6, "formation_energy_eV_per_atom": -0.714, "structure_is_from": "our own calculations"}, {"formula": "Pd3Si", "space_group": "Pnma", "share_of_atoms": 0.4, "formation_energy_eV_per_atom": -0.608, "structure_is_from": "the Materials Project"}], "energy_above_that_mixture_meV_per_atom": 73}, "notes_on_the_results": {"notes": ["No lower state came from starting with parallel spins.", "Its electrons could fill whole bands, but these overlap the next by at least 0.72 eV."]}, "run_times": {"relaxation_and_ground_state": ["The learned potential PET-MAD, first guess at the structure, which DFT may not use (10 atoms): 16 s on 4 vCPUs (AMD EPYC).", "r²SCAN single point, 2 runs (10 atoms): 15 s (45 k-points, spin-polarised) and 42 s (180 k-points, light settings) on 4 vCPUs (Intel Xeon).", "r²SCAN single point, 3 runs (10 atoms): from 10 s to 11 s (both of those: 180 k-points, spin-polarised, light settings) on 16 vCPUs (AMD EPYC), summing to 32 s.", "r²SCAN relaxation (10 atoms, 200 k-points, 5 steps): 12 s on 16 vCPUs (AMD EPYC).", "r²SCAN single point with band energies (10 atoms, 240 k-points, bands at 300 k-points): 19 s on 16 vCPUs (AMD EPYC).", "r²SCAN single point with density of states (10 atoms, 108 k-points, 864-point k-mesh for the density of states): 19 s on 16 vCPUs (AMD EPYC).", "r²SCAN+SOC single point with density of states (10 atoms, 108 k-points, 864-point k-mesh for the density of states): 43 s on 16 vCPUs (AMD EPYC).", "Together these used 38 vCPU-minutes."]}}